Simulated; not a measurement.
{"material": "monolayer WS₂ on Mo(111)", "family": "contacts to monolayer semiconductors", "design": {"channel": "WS2", "contact": "Mo", "face": "(111)"}, "system": "monolayer WS₂ on Mo(111)", "channel": "WS₂", "contact": "Mo", "contact_structure": "bcc", "contact_face": "(111)", "method": "One unstrained sheet on a slab of the contact, relaxed in r²SCAN+rVV10 by our DFT code, with 0.1 eV of Gaussian smearing, from a structure that the learned potential PET-MAD had chosen and relaxed. The free sheet's HSE06 band edges, with spin–orbit shifts from r²SCAN in VASP, are placed by the electrostatic potential at the sheet's innermost atoms. The values are the cells' weighted mean.", "check_against_measurements": {"summary": "Against published spectra of 18 monolayers on clean conductors (such as those of Bruix et al.), hole barriers were 0.20 eV off (root mean square, and 0.64 at worst), and the change from one channel to another 0.13 eV off, while three monolayer transistors' electron barriers (Xing et al. and Liu et al.) were 0.16 to 0.63 eV under the calculated ones. The change from one contact to another is much less sure: in those spectra it was 0.23 eV off, no better than predicting no change (0.20), and in devices, mostly of thicker flakes that were calculated as one sheet, it was 0.34 eV off against 0.42, a gain that rests on one laboratory's series, with only 5 of 14 large calculated changes measured at half their size or more. One more measured contact gave no result, as its relaxation didn't settle. A later comparison, with one spectrum each of MoSSe, WSSe, PtTe₂, phosphorene, arsenene and PbI₂ (such as that of Sakano et al.), was worse: their hole barriers were 0.38 eV off (0.73 for phosphorene), and a change of channel 0.41 eV, against 0.73 for predicting none. Beyond those, only the dichalcogenides of Mo and W, PtSe₂, InSe and GaSe were compared. The other properties, the metallic compounds and most of the other contacts weren't.", "properties": {"electron barrier": {"bar": "missed, with an error of 0.23 eV in a change of contact in spectra, against 0.20 for predicting no change, though it met the bar in devices and, over all the spectra, for a change of channel", "least_change_taken_as_resolved": "0.45 eV"}, "hole barrier": {"bar": "missed, with an error of 0.23 eV in a change of contact in spectra, against 0.20 for predicting no change, though it met the bar in devices and, over all the spectra, for a change of channel", "least_change_taken_as_resolved": "0.45 eV"}}, "failed": {"a barrier's change between two contacts, against spectra": "an error in a change of 0.23 eV, against a bar of 0.40 and 0.20 for predicting no change, though it beat that against devices"}}, "limits": "This is an ideal, clean and static contact to an undoped sheet, unlike a metal that is evaporated straight onto one. The free sheet's edges are moved rigidly, which leaves out the contact's screening of the gap and the mixing of their states. Barriers read from transistors can be far lower. Only pure Fe, Co and Ni have spin, and no charge density wave is looked for. The sheet can shift one thin slab's work function by up to about 0.3 eV.", "caution": "Some of these results are doubtful; see the notes after them.", "definitions": "The electron barrier is the sheet's conduction edge less the Fermi level, and the hole barrier the Fermi level less its valence edge. The spacing is between the two facing planes of atoms. The work of separation parts the two without letting either relax.", "free_sheet": {"structure": "2H", "lattice_A": [3.17, 3.17], "ionisation_energy_eV": 5.89, "electron_affinity_eV": 3.823}, "values": {"electron_barrier_eV": 0.66, "hole_barrier_eV": 1.407, "work_function_of_slab_underside_eV": 3.998, "vacuum_level_change_on_adding_sheet_eV": 0.478, "rigid_work_of_separation_J_per_m2": 1.545, "spacing_between_outer_planes_A": 1.998}, "cells": [{"contact_thickness": "9 planes", "contact_strains": [-0.0284, -0.0284], "area_A2": 113.1, "weight": 0.5, "values": {"electron_barrier_eV": 0.647, "hole_barrier_eV": 1.42, "work_function_of_slab_underside_eV": 3.956, "vacuum_level_change_on_adding_sheet_eV": 0.507, "rigid_work_of_separation_J_per_m2": 1.545, "spacing_between_outer_planes_A": 1.995}, "largest_force_eV_per_A": 0.015, "structure_from_learned_potential": {"cell_A": [[-3.17, 10.98, 0.0], [-7.924, -8.235, 0.0], [0.0, 0.0, 26.463]], "symbols": ["W", "S", "S", "W", "S", "S", "W", "S", "S", "W", "S", "S", "W", "S", "S", "W", "S", "S", "W", "S", "S", "W", "S", "S", "W", "S", "S", "W", "S", "S", "W", "S", "S", "W", "S", "S", "W", "S", "S", "Mo", "Mo", "Mo", "Mo", "Mo", "Mo", "Mo", "Mo", "Mo", "Mo", "Mo", "Mo", "Mo", "Mo", "Mo", "Mo", "Mo", "Mo", "Mo", "Mo", "Mo", "Mo", "Mo", "Mo", "Mo", "Mo", "Mo", "Mo", "Mo", "Mo", "Mo", "Mo", "Mo", "Mo", "Mo", "Mo", "Mo", "Mo", "Mo", "Mo", "Mo", "Mo", "Mo", "Mo", "Mo", "Mo", "Mo", "Mo", "Mo", "Mo", "Mo", "Mo", "Mo", "Mo", "Mo", "Mo", "Mo", "Mo", "Mo", "Mo", "Mo", "Mo", "Mo"], "positions_A": [[-6.302, -5.511, 17.778], [-6.31, -3.697, 19.398], [-6.307, -3.596, 16.318], [-7.917, -2.754, 17.88], [-7.94, -0.885, 19.4], [-7.859, -0.936, 16.317], [-9.515, 0.015, 17.781], [-9.533, 1.86, 19.29], [-9.414, 1.802, 16.073], [-4.702, -2.742, 17.881], [-4.692, -0.88, 19.401], [-4.775, -0.924, 16.322], [-6.324, 0.037, 17.881], [-6.355, 1.865, 19.421], [-6.274, 1.867, 16.289], [-7.912, 2.766, 17.793], [-7.935, 4.565, 19.383], [-7.813, 4.601, 16.211], [-3.122, 0.034, 17.785], [-3.106, 1.82, 19.386], [-3.199, 1.904, 16.218], [-4.723, 2.761, 17.888], [-4.727, 4.585, 19.463], [-4.726, 4.582, 16.326], [-6.309, 5.49, 17.886], [-6.271, 7.352, 19.42], [-6.309, 7.282, 16.293], [0.025, 0.01, 17.671], [0.036, 1.786, 19.29], [0.02, 1.923, 16.065], [-1.559, 2.736, 17.793], [-1.558, 4.538, 19.419], [-1.603, 4.603, 16.289], [-3.153, 5.502, 17.885], [-3.141, 7.372, 19.385], [-3.173, 7.247, 16.212], [-4.711, 8.252, 17.795], [-4.684, 10.108, 19.294], [-4.804, 10.03, 16.074], [0.006, 0.004, 14.403], [-2.484, 3.536, 14.14], [-4.301, -0.37, 14.045], [-6.097, -4.33, 14.054], [-4.987, 7.066, 14.136], [-6.793, 3.127, 14.142], [-8.62, -0.788, 14.052], [-8.858, 1.725, 13.37], [-8.159, -5.791, 13.369], [-2.001, -1.424, 13.373], [-7.012, 5.627, 13.297], [-2.716, 6.005, 13.296], [-4.537, 2.097, 13.295], [-6.339, -1.832, 13.294], [-6.566, 0.654, 12.436], [-9.056, 4.183, 12.436], [-2.943, 8.496, 12.436], [-4.754, 4.575, 12.436], [-8.377, -3.268, 12.436], [-2.264, 1.046, 12.436], [-4.075, -2.876, 12.436], [-4.302, -0.392, 11.464], [-6.792, 3.137, 11.464], [-8.603, -0.784, 11.464], [-2.49, 3.529, 11.464], [-6.113, -4.313, 11.464], [-7.924, -8.235, 11.464], [-4.981, 7.058, 11.464], [-2.038, -1.438, 10.53], [-4.528, 2.091, 10.53], [-6.339, -1.83, 10.53], [-8.15, -5.751, 10.53], [-7.018, 5.62, 10.53], [-8.83, 1.699, 10.53], [-2.717, 6.013, 10.53], [-2.943, 8.496, 9.572], [-2.264, 1.046, 9.572], [-4.075, -2.876, 9.572], [-9.056, 4.183, 9.572], [-4.754, 4.575, 9.572], [-6.566, 0.654, 9.572], [-8.377, -3.268, 9.572], [-8.603, -0.784, 8.573], [0.0, 0.0, 8.573], [-4.981, 7.058, 8.573], [-6.792, 3.137, 8.573], [-2.49, 3.529, 8.573], [-4.302, -0.392, 8.573], [-6.113, -4.313, 8.573], [-6.339, -1.83, 7.746], [-8.83, 1.699, 7.746], [-2.717, 6.013, 7.746], [-4.528, 2.091, 7.746], [-8.15, -5.751, 7.746], [-2.038, -1.438, 7.746], [-7.018, 5.62, 7.746], [-4.075, -2.876, 7.0], [-6.566, 0.654, 7.0], [-8.377, -3.268, 7.0], [-2.264, 1.046, 7.0], [-9.056, 4.183, 7.0], [-2.943, 8.496, 7.0], [-4.754, 4.575, 7.0]]}, "structure_after_dft": {"cell_A": [[-3.17, 10.98, 0.0], [-7.924, -8.235, 0.0], [0.0, 0.0, 26.463]], "symbols": ["W", "S", "S", "W", "S", "S", "W", "S", "S", "W", "S", "S", "W", "S", "S", "W", "S", "S", "W", "S", "S", "W", "S", "S", "W", "S", "S", "W", "S", "S", "W", "S", "S", "W", "S", "S", "W", "S", "S", "Mo", "Mo", "Mo", "Mo", "Mo", "Mo", "Mo", "Mo", "Mo", "Mo", "Mo", "Mo", "Mo", "Mo", "Mo", "Mo", "Mo", "Mo", "Mo", "Mo", "Mo", "Mo", "Mo", "Mo", "Mo", "Mo", "Mo", "Mo", "Mo", "Mo", "Mo", "Mo", "Mo", "Mo", "Mo", "Mo", "Mo", "Mo", "Mo", "Mo", "Mo", "Mo", "Mo", "Mo", "Mo", "Mo", "Mo", "Mo", "Mo", "Mo", "Mo", "Mo", "Mo", "Mo", "Mo", "Mo", "Mo", "Mo", "Mo", "Mo", "Mo", "Mo", "Mo"], "positions_A": [[-6.318, -5.505, 17.728], [-6.323, -3.705, 19.379], [-6.324, -3.57, 16.299], [-7.924, -2.741, 17.861], [-7.946, -0.871, 19.378], [-7.829, -0.935, 16.298], [-9.507, 0.026, 17.729], [-9.535, 1.86, 19.253], [-9.384, 1.796, 15.98], [-4.715, -2.751, 17.863], [-4.681, -0.882, 19.38], [-4.791, -0.95, 16.303], [-6.311, 0.034, 17.861], [-6.352, 1.879, 19.382], [-6.266, 1.849, 16.247], [-7.92, 2.76, 17.752], [-7.934, 4.574, 19.327], [-7.813, 4.619, 16.127], [-3.117, 0.02, 17.733], [-3.12, 1.817, 19.333], [-3.211, 1.899, 16.137], [-4.728, 2.777, 17.837], [-4.73, 4.586, 19.425], [-4.728, 4.584, 16.258], [-6.297, 5.485, 17.835], [-6.264, 7.342, 19.382], [-6.33, 7.288, 16.253], [0.018, 0.009, 17.67], [0.037, 1.786, 19.257], [0.006, 1.955, 15.978], [-1.55, 2.734, 17.759], [-1.576, 4.537, 19.384], [-1.594, 4.615, 16.25], [-3.166, 5.492, 17.836], [-3.138, 7.365, 19.328], [-3.163, 7.238, 16.126], [-4.715, 8.267, 17.754], [-4.689, 10.109, 19.261], [-4.834, 10.0, 15.973], [0.006, 0.004, 14.465], [-2.483, 3.513, 14.16], [-4.286, -0.358, 14.09], [-6.093, -4.345, 14.098], [-4.971, 7.074, 14.158], [-6.812, 3.134, 14.161], [-8.639, -0.787, 14.1], [-8.844, 1.711, 13.408], [-8.153, -5.771, 13.408], [-2.018, -1.429, 13.408], [-7.006, 5.636, 13.32], [-2.708, 5.993, 13.317], [-4.55, 2.095, 13.316], [-6.34, -1.831, 13.332], [-6.566, 0.654, 12.442], [-9.056, 4.183, 12.442], [-2.943, 8.496, 12.442], [-4.754, 4.575, 12.442], [-8.377, -3.268, 12.442], [-2.264, 1.046, 12.442], [-4.075, -2.876, 12.442], [-4.302, -0.392, 11.501], [-6.792, 3.137, 11.501], [-8.603, -0.784, 11.501], [-2.49, 3.529, 11.501], [-6.113, -4.313, 11.501], [-7.924, -8.235, 11.501], [-4.981, 7.058, 11.501], [-2.038, -1.438, 10.527], [-4.528, 2.091, 10.527], [-6.339, -1.83, 10.527], [-8.15, -5.751, 10.527], [-7.018, 5.62, 10.527], [-8.83, 1.699, 10.527], [-2.717, 6.013, 10.527], [-2.943, 8.496, 9.616], [-2.264, 1.046, 9.616], [-4.075, -2.876, 9.616], [-9.056, 4.183, 9.616], [-4.754, 4.575, 9.616], [-6.566, 0.654, 9.616], [-8.377, -3.268, 9.616], [-8.603, -0.784, 8.584], [0.0, 0.0, 8.584], [-4.981, 7.058, 8.584], [-6.792, 3.137, 8.584], [-2.49, 3.529, 8.584], [-4.302, -0.392, 8.584], [-6.113, -4.313, 8.584], [-6.339, -1.83, 7.823], [-8.83, 1.699, 7.823], [-2.717, 6.013, 7.823], [-4.528, 2.091, 7.823], [-8.15, -5.751, 7.823], [-2.038, -1.438, 7.823], [-7.018, 5.62, 7.823], [-4.075, -2.876, 7.056], [-6.566, 0.654, 7.056], [-8.377, -3.268, 7.056], [-2.264, 1.046, 7.056], [-9.056, 4.183, 7.056], [-2.943, 8.496, 7.056], [-4.754, 4.575, 7.056]]}}, {"contact_thickness": "10 planes", "contact_strains": [-0.0284, -0.0284], "area_A2": 113.1, "weight": 0.5, "values": {"electron_barrier_eV": 0.673, "hole_barrier_eV": 1.394, "work_function_of_slab_underside_eV": 4.039, "vacuum_level_change_on_adding_sheet_eV": 0.449, "rigid_work_of_separation_J_per_m2": 1.546, "spacing_between_outer_planes_A": 2.0}, "largest_force_eV_per_A": 0.037, "structure_from_learned_potential": {"cell_A": [[-3.17, 10.98, 0.0], [-7.924, -8.235, 0.0], [0.0, 0.0, 27.381]], "symbols": ["W", "S", "S", "W", "S", "S", "W", "S", "S", "W", "S", "S", "W", "S", "S", "W", "S", "S", "W", "S", "S", "W", "S", "S", "W", "S", "S", "W", "S", "S", "W", "S", "S", "W", "S", "S", "W", "S", "S", "Mo", "Mo", "Mo", "Mo", "Mo", "Mo", "Mo", "Mo", "Mo", "Mo", "Mo", "Mo", "Mo", "Mo", "Mo", "Mo", "Mo", "Mo", "Mo", "Mo", "Mo", "Mo", "Mo", "Mo", "Mo", "Mo", "Mo", "Mo", "Mo", "Mo", "Mo", "Mo", "Mo", "Mo", "Mo", "Mo", "Mo", "Mo", "Mo", "Mo", "Mo", "Mo", "Mo", "Mo", "Mo", "Mo", "Mo", "Mo", "Mo", "Mo", "Mo", "Mo", "Mo", "Mo", "Mo", "Mo", "Mo", "Mo", "Mo", "Mo", "Mo", "Mo", "Mo", "Mo", "Mo", "Mo", "Mo", "Mo", "Mo", "Mo"], "positions_A": [[-7.436, -5.88, 18.803], [-7.397, -4.019, 20.34], [-7.436, -4.085, 17.213], [-8.999, -3.133, 18.802], [-8.989, -1.27, 20.322], [-9.071, -1.315, 17.244], [-10.621, -0.354, 18.801], [-10.653, 1.475, 20.34], [-10.57, 1.475, 17.208], [-5.837, -3.118, 18.715], [-5.81, -1.262, 20.216], [-5.928, -1.339, 16.998], [-7.418, -0.357, 18.707], [-7.402, 1.429, 20.307], [-7.496, 1.511, 17.139], [-9.02, 2.37, 18.807], [-9.024, 4.195, 20.381], [-9.021, 4.191, 17.246], [-4.271, -0.381, 18.593], [-4.259, 1.397, 20.21], [-4.277, 1.531, 16.986], [-5.855, 2.346, 18.713], [-5.855, 4.147, 20.339], [-5.898, 4.212, 17.209], [-7.448, 5.11, 18.804], [-7.436, 6.981, 20.304], [-7.467, 6.856, 17.132], [-1.115, -0.369, 18.71], [-1.138, 1.43, 20.3], [-1.016, 1.469, 17.128], [-2.675, 2.334, 18.696], [-2.683, 4.146, 20.318], [-2.68, 4.251, 17.238], [-4.289, 5.09, 18.799], [-4.312, 6.959, 20.32], [-4.23, 6.909, 17.237], [-5.886, 7.859, 18.701], [-5.904, 9.705, 20.21], [-5.789, 9.647, 16.994], [-0.003, -0.012, 15.052], [-2.476, 3.505, 14.97], [-4.295, -0.388, 15.306], [-6.118, -4.304, 15.046], [-5.004, 7.058, 14.968], [-6.783, 3.143, 15.049], [-8.597, -0.761, 14.959], [-8.838, 1.705, 14.21], [-8.144, -5.746, 14.212], [-2.067, -1.412, 14.277], [-7.019, 5.613, 14.209], [-2.717, 6.01, 14.211], [-4.536, 2.052, 14.276], [-6.303, -1.815, 14.28], [-6.566, 0.654, 13.363], [-9.056, 4.183, 13.363], [-2.943, 8.496, 13.363], [-4.754, 4.575, 13.363], [-8.377, -3.268, 13.363], [-2.264, 1.046, 13.363], [-4.075, -2.876, 13.363], [-4.302, -0.392, 12.412], [-6.792, 3.137, 12.412], [-8.603, -0.784, 12.412], [-2.49, 3.529, 12.412], [-6.113, -4.313, 12.412], [-7.924, -8.235, 12.412], [-4.981, 7.058, 12.412], [-2.038, -1.438, 11.442], [-4.528, 2.091, 11.442], [-6.339, -1.83, 11.442], [-8.15, -5.751, 11.442], [-7.018, 5.62, 11.442], [-8.83, 1.699, 11.442], [-2.717, 6.013, 11.442], [-2.943, 8.496, 10.508], [-2.264, 1.046, 10.508], [-4.075, -2.876, 10.508], [-9.056, 4.183, 10.508], [-4.754, 4.575, 10.508], [-6.566, 0.654, 10.508], [-8.377, -3.268, 10.508], [-8.603, -0.784, 9.558], [0.0, 0.0, 9.558], [-4.981, 7.058, 9.558], [-6.792, 3.137, 9.558], [-2.49, 3.529, 9.558], [-4.302, -0.392, 9.558], [-6.113, -4.313, 9.558], [-6.339, -1.83, 8.544], [-8.83, 1.699, 8.544], [-2.717, 6.013, 8.544], [-4.528, 2.091, 8.544], [-8.15, -5.751, 8.544], [-2.038, -1.438, 8.544], [-7.018, 5.62, 8.544], [-4.075, -2.876, 7.739], [-6.566, 0.654, 7.739], [-8.377, -3.268, 7.739], [-2.264, 1.046, 7.739], [-9.056, 4.183, 7.739], [-2.943, 8.496, 7.739], [-4.754, 4.575, 7.739], [-4.981, 7.058, 7.0], [-4.302, -0.392, 7.0], [-6.113, -4.313, 7.0], [-3.17, 10.98, 7.0], [-6.792, 3.137, 7.0], [-8.603, -0.784, 7.0], [-2.49, 3.529, 7.0]]}, "structure_after_dft": {"cell_A": [[-3.17, 10.98, 0.0], [-7.924, -8.235, 0.0], [0.0, 0.0, 27.381]], "symbols": ["W", "S", "S", "W", "S", "S", "W", "S", "S", "W", "S", "S", "W", "S", "S", "W", "S", "S", "W", "S", "S", "W", "S", "S", "W", "S", "S", "W", "S", "S", "W", "S", "S", "W", "S", "S", "W", "S", "S", "Mo", "Mo", "Mo", "Mo", "Mo", "Mo", "Mo", "Mo", "Mo", "Mo", "Mo", "Mo", "Mo", "Mo", "Mo", "Mo", "Mo", "Mo", "Mo", "Mo", "Mo", "Mo", "Mo", "Mo", "Mo", "Mo", "Mo", "Mo", "Mo", "Mo", "Mo", "Mo", "Mo", "Mo", "Mo", "Mo", "Mo", "Mo", "Mo", "Mo", "Mo", "Mo", "Mo", "Mo", "Mo", "Mo", "Mo", "Mo", "Mo", "Mo", "Mo", "Mo", "Mo", "Mo", "Mo", "Mo", "Mo", "Mo", "Mo", "Mo", "Mo", "Mo", "Mo", "Mo", "Mo", "Mo", "Mo", "Mo", "Mo", "Mo"], "positions_A": [[-7.424, -5.885, 18.745], [-7.385, -4.023, 20.288], [-7.444, -4.074, 17.174], [-9.013, -3.138, 18.776], [-8.974, -1.272, 20.294], [-9.08, -1.335, 17.217], [-10.607, -0.36, 18.773], [-10.651, 1.489, 20.288], [-10.571, 1.465, 17.166], [-5.825, -3.096, 18.666], [-5.813, -1.262, 20.185], [-5.966, -1.373, 16.874], [-7.406, -0.369, 18.651], [-7.416, 1.426, 20.25], [-7.509, 1.501, 17.045], [-9.02, 2.385, 18.747], [-9.023, 4.196, 20.334], [-9.02, 4.194, 17.174], [-4.279, -0.381, 18.602], [-4.255, 1.396, 20.18], [-4.289, 1.569, 16.886], [-5.846, 2.328, 18.674], [-5.867, 4.143, 20.291], [-5.886, 4.211, 17.17], [-7.458, 5.104, 18.746], [-7.431, 6.974, 20.245], [-7.447, 6.847, 17.032], [-1.13, -0.363, 18.664], [-1.132, 1.442, 20.245], [-1.017, 1.494, 17.033], [-2.685, 2.337, 18.647], [-2.694, 4.14, 20.295], [-2.691, 4.27, 17.212], [-4.289, 5.105, 18.773], [-4.316, 6.975, 20.293], [-4.206, 6.91, 17.21], [-5.88, 7.872, 18.647], [-5.903, 9.705, 20.173], [-5.754, 9.641, 16.888], [-0.022, -0.01, 15.065], [-2.479, 3.494, 14.999], [-4.293, -0.385, 15.401], [-6.106, -4.295, 15.061], [-5.017, 7.062, 15.002], [-6.78, 3.123, 15.064], [-8.582, -0.752, 14.989], [-8.845, 1.703, 14.234], [-8.142, -5.742, 14.239], [-2.058, -1.427, 14.323], [-7.013, 5.608, 14.234], [-2.719, 6.011, 14.252], [-4.528, 2.067, 14.322], [-6.316, -1.816, 14.323], [-6.566, 0.654, 13.363], [-9.056, 4.183, 13.363], [-2.943, 8.496, 13.363], [-4.754, 4.575, 13.363], [-8.377, -3.268, 13.363], [-2.264, 1.046, 13.363], [-4.075, -2.876, 13.363], [-4.302, -0.392, 12.416], [-6.792, 3.137, 12.416], [-8.603, -0.784, 12.416], [-2.49, 3.529, 12.416], [-6.113, -4.313, 12.416], [-7.924, -8.235, 12.416], [-4.981, 7.058, 12.416], [-2.038, -1.438, 11.489], [-4.528, 2.091, 11.489], [-6.339, -1.83, 11.489], [-8.15, -5.751, 11.489], [-7.018, 5.62, 11.489], [-8.83, 1.699, 11.489], [-2.717, 6.013, 11.489], [-2.943, 8.496, 10.516], [-2.264, 1.046, 10.516], [-4.075, -2.876, 10.516], [-9.056, 4.183, 10.516], [-4.754, 4.575, 10.516], [-6.566, 0.654, 10.516], [-8.377, -3.268, 10.516], [-8.603, -0.784, 9.589], [0.0, 0.0, 9.589], [-4.981, 7.058, 9.589], [-6.792, 3.137, 9.589], [-2.49, 3.529, 9.589], [-4.302, -0.392, 9.589], [-6.113, -4.313, 9.589], [-6.339, -1.83, 8.604], [-8.83, 1.699, 8.604], [-2.717, 6.013, 8.604], [-4.528, 2.091, 8.604], [-8.15, -5.751, 8.604], [-2.038, -1.438, 8.604], [-7.018, 5.62, 8.604], [-4.075, -2.876, 7.804], [-6.566, 0.654, 7.804], [-8.377, -3.268, 7.804], [-2.264, 1.046, 7.804], [-9.056, 4.183, 7.804], [-2.943, 8.496, 7.804], [-4.754, 4.575, 7.804], [-4.981, 7.058, 7.047], [-4.302, -0.392, 7.047], [-6.113, -4.313, 7.047], [-3.17, 10.98, 7.047], [-6.792, 3.137, 7.047], [-8.603, -0.784, 7.047], [-2.49, 3.529, 7.047]]}}], "notes_on_the_results": {"notes": ["the sheet is chemically bound, by over 1 J/m², so mixed states may lie in its gap, and the barriers only say where the free sheet's edges would lie"]}, "run_times": ["starting structure from the learned potential PET-MAD, 2 runs (102 to 109 atoms): 57 to 68 s each on 16 vCPUs (AMD EPYC).", "r²SCAN+rVV10 relaxation in our DFT code, 2 runs (102 to 109 atoms): 551 to 702 s each on 60 vCPUs (AMD EPYC).", "r²SCAN+rVV10 single point in our DFT code, 2 runs (102 to 109 atoms): 225 to 242 s each on 60 vCPUs (AMD EPYC).", "r²SCAN+rVV10 single points on the whole and its two parts in our DFT code, 2 runs (102 to 109 atoms): 101 to 153 s each on 60 vCPUs (AMD EPYC)."]}